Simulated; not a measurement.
{"formula": "Gd8Sn3O8", "space_group": "C2/m", "property": "magnetic moments under pressure", "method": {"name": "r²SCAN, from cells of slightly less and more volume with the shape and atoms relaxed, at 0 K", "program": "dft", "known_error": "In our tests of r²SCAN on three strongly magnetic metals, the net moment's fall with pressure was within 12% of the measured one in two of them, but three times too small in YFe₂, and in 29 crystals whose d ln m/d ln V was 1 or more, another meta-GGA found no magnetic order in half, and typically differed by a factor of two in the rest."}, "notes": ["The values leave out spin–orbit coupling.", "The remaining notes are on the crystal's structure and ground state.", "Without a U, r²SCAN can turn an insulating oxide or halide with moments into a metal.", "r²SCAN can choose the wrong magnetic order in a metal."], "caution": "The crystal's structure or ground state is in some doubt; see the notes after the results.", "values": {"log_moment_slope_with_log_volume": 0.02, "hydrostatic_bulk_modulus_GPa": 90.7}, "structure": {"cell": {"a": 14.07, "b": 3.809, "c": 14.999, "beta": 111.19}, "sites": [["Gd", "4i", 0.1214, 0, 0.6476], ["Gd", "4i", 0.2815, 0, 0.9137], ["Gd", "4i", 0.3556, 0, 0.5762], ["Gd", "4i", 0.4483, 0, 0.1782], ["Sn", "2a", 0, 0, 0], ["Sn", "4i", 0.1619, 0, 0.2499], ["O", "4i", 0.1213, 0, 0.7939], ["O", "4i", 0.1685, 0, 0.5118], ["O", "4i", 0.2946, 0, 0.0677], ["O", "4i", 0.471, 0, 0.3672]], "relaxed_in": "r²SCAN", "starting_structure": "a guess, made by putting other elements into another crystal's structure, and relaxing or resizing it with learned potentials"}, "ground_state": {"method": "r²SCAN", "program": "dft", "energy_above_hull_meV_per_atom": 0, "magnetic_order": "antiferromagnetic", "kind_of_order_is_decided_in_this_method": false}, "notes_on_the_results": {"notes": ["With 2% less and more volume (steps of 0.02 in ln V), and the shape and atoms relaxed, in the same magnetic order, the pressure changes by +1.89 and −1.74 GPa, which is a bulk modulus of 90.7 GPa. Each 1% of volume changes a by 0.33%, b by 0.29% and c by 0.38%, and the angles too.", "The integral of the spin density's size, which is 3.00 μB per atom, changes by −0.04% when squeezed and by +0.04% when stretched, so d ln m/d ln V is 0.02.", "The remaining notes are on the crystal's structure and ground state.", "The magnetic order is undecided, since the lowest states are too close to rank with confidence."]}, "run_times": {"this_property": ["r²SCAN relaxation in a fixed cell, 7 runs (19 atoms, 324 k-points, spin-polarised): from 2.6 min (1 step) to 8.5 min (6 steps) on 16 vCPUs (AMD EPYC), summing to 44 min."]}}